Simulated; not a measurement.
{"formula": "Si", "space_group": "I-43m", "property": "refractive index and optical absorption", "method": {"name": "r²SCAN by independent particles, moved to HSE06's gap, without excitons, local fields, phonons or spin–orbit coupling", "program": "dft", "known_error": "In our tests on 54 crystals with direct gaps over 1.2 eV, it missed the refractive index measured below the gap by 3% on average, while Abbe numbers were about a quarter too high, and absorption near the edge was often only half the measured."}, "notes": ["The onsets share the error of HSE06's gap. In our tests on 150 semiconductors to which it gave 1 to 4 eV, HSE06 missed the measured gap by 0.3 eV on average, and was up to about 1 eV too narrow in ionic ones.", "Coordinates of k are in the reciprocal axes of the conventional cell.", "The remaining notes are on the crystal's structure and ground state.", "The gap in r²SCAN is typically 20 to 30% too narrow, by our tests."], "caution": "Some of these results are doubtful; see the notes after them.", "structure": {"cell": {"a": 10.061}, "sites": [["Si", "2a", 0, 0, 0], ["Si", "8c", 0.1357, 0.1357, 0.1357], ["Si", "12d", 0.25, 0.5, 0], ["Si", "24g", 0.0847, 0.0847, 0.3567]], "relaxed_in": "r²SCAN", "starting_structure": "a calculated one from the Alexandria database"}, "values": {"refractive_index_at_long_wavelengths": 3.24, "electronic_permittivity": 10.5, "refractive_index_at_589_nm": 3.73, "abbe_number": null, "onset_of_direct_absorption_at_1_per_μm_eV": 2.06, "onset_above_band_gap_eV": 0.14, "onset_of_direct_absorption_at_10_per_μm_eV": 2.8, "direct_absorption_at_589_nm_per_μm": 1.1, "efficiency_of_an_ideal_solar_cell_0.5_μm_thick_by_direct_absorption_percent": 18.3}, "measured": ["Measured on Si (Fd-3m): electronic permittivity 11.8 (square of refractive index, optical refractive index).", "Measured on Si (cubic, Fd-3m): electronic permittivity 11.7.", "Measured on Si (Fd-3m): refractive index 3.49 (median index).", "Measured on Si (diamond, Fd-3m): refractive index 3.4975 (at 1350 nm).", "Measured on Si (Fd-3m): refractive index 3.49 (at 1350 nm)."], "ground_state": {"method": "r²SCAN", "program": "dft", "energy_above_hull_meV_per_atom": 108, "magnetic_order": "none"}, "notes_on_the_results": {"notes": ["Every transition is moved up by 0.42 eV, which makes the least direct gap 2.03 eV, as in HSE06. The band gap in HSE06 is 1.92 eV, and without phonons nothing is absorbed between the two.", "The transition across r²SCAN's least direct gap, at a point near k = (0.84, 0.15, 0.08), is weak: its Kane energy 2|p|²/m is 0.11 eV, as a mean over polarisations. The first transition at that point whose mean Kane energy is 1 eV or more lies 0.92 eV higher.", "Up to 9 eV, the mean ε₂, smoothed by 0.1 eV, has a peak of 28 at 4.4 eV.", "Light of 589 nm lies above the direct gap, so the index there is the real part of a complex one, which we haven't tested and which can change fast with the wavelength. The index rises by 0.4253 from 656 to 486 nm, for an Abbe number of 6.4, which doesn't count, since the crystal absorbs at or near those wavelengths.", "Sunlight (AM1.5G) offers 16.5 mA/cm² above the band gap of 1.92 eV, of which a film 500 nm thick on a mirror, with no reflection at its front, absorbs 12.3 by direct transitions. With only the radiative loss of a perfect absorber with that gap, a film's efficiency would be 18.3%.", "The remaining notes are on the crystal's structure and ground state.", "Another structure of this formula, a measured one (COD 4104917) in space group Fd-3m, lies 108 meV per atom below the crystal."]}, "run_times": {"this_property": ["HSE06 single point with band energies (23 atoms, 3×3×3 k-mesh, bands at 5 k-points): 22 s on 16 vCPUs (AMD EPYC).", "r²SCAN single point with independent-particle optics (23 atoms, 32 k-points, 142 bands, k·p interpolation between the k-points): 42 s on 4 vCPUs (AMD EPYC).", "r²SCAN single point with independent-particle optics (23 atoms, 32 k-points, 1 k-point for the optics, 39 empty bands): 18 s on 4 vCPUs (AMD EPYC).", "Together these used 9.9 vCPU-minutes."]}}